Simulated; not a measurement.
{"formula": "Zr2MnFe3", "space_group": "P6_3/mmc", "property": "optical response and colour of a metal", "method": {"name": "r²SCAN", "program": "dft", "known_error": "In our tests on 21 metals, its reflectance near 633 nm missed the measured one by 4 percentage points in the median, but by 19 to 28 in copper, TiN and AuAl₂, and in an earlier test by 38 in VN."}, "notes": ["The spectrum is that of independent particles, without local fields or spin–orbit coupling. The free electrons' damping isn't calculated, but taken as 0.1 eV. The transitions between bands are smeared by 0.1 eV, and their lifetimes, which would smooth peaks and dips, are left out.", "A reflectance is a flat surface's at normal incidence, and the colour is that of its mirror reflection in daylight. They and ε are means over polarisations. The film is free-standing and has that mean ε, and the sunlight is AM1.5G. The sphere is far smaller than the wavelength, and a value for a range is a mean over photon energy.", "These are the figures of the magnetic order that is given, and can change much with that order. The plasma energy and colour can be far off if the moments are false.", "The lowest plasmon is taken as the first energy at which ε₁ rises through zero with an ε₂ under 2, or under 5 if that zero is sharp. The strongest peak of energy loss can lie far higher. Over 8 eV ε₁ often grazes zero, so the plasmon can be many eV wide, and another zero could have counted. Its energy hasn't been tested against measurement.", "The remaining notes are on the crystal's structure and ground state.", "r²SCAN puts the magnetic metals Cr, Fe and Co too low in energy beside many of their compounds, so one that has been made can seem unstable, most of all where that element is among its competing phases.", "r²SCAN can give a metal moments that are too large, or that the real one lacks, and can choose the wrong order."], "caution": "The crystal's structure or ground state is in some doubt; see the notes after the results.", "structure": {"cell": {"a": 5.009, "c": 8.428}, "sites": [["Zr", "4f", "1/3", "2/3", 0.064], ["Mn", "2a", 0, 0, 0], ["Fe", "6h", 0.8326, 0.6652, 0.25]], "relaxed_in": "r²SCAN", "starting_structure": "a calculated one from the Alexandria database"}, "values": {"unscreened_plasma_energy_of_free_electrons_eV": 2.54, "least_unscreened_plasma_energy_over_polarisations_eV": 2.47, "polarisation_of_plasmon_and_onset": "none, as they are those of the mean ε", "lowest_plasmon_eV": 9.24, "interband_onset_eV": null, "reflectance_percent": {"450 nm": 55, "550 nm": 59, "633 nm": 59, "650 nm": 59}, "permittivity_at_633_nm": {"ε1": 1.1, "ε2": 29}, "interband_ε2": {"0.5 eV": 52, "0.75 eV": 60, "1 eV": 36, "1.25 eV": 34, "1.5 eV": 34, "2 eV": 28, "3 eV": 16, "5 eV": 11}, "colour_CIELAB": {"L*": 81, "a*": -1, "b*": 3, "C*": 3}, "sunlight_absorbed_by_an_opaque_piece_percent": 41, "daylight_through_a_10_nm_film_percent": 17, "width_of_hyperbolic_range_eV": 0.0, "absorption_of_a_small_sphere_in_water_um2_per_um3": {"400 to 700 nm": 12, "700 to 1350 nm": 3.8}, "mean_interband_ε2_from_800_to_2500_nm": 43}, "ground_state": {"method": "r²SCAN", "program": "dft", "energy_above_hull_meV_per_atom": 23, "magnetic_order": "ferrimagnetic"}, "notes_on_the_results": {"notes": ["The free electrons' plasma energy is 2.54 eV (2.5 across c and 2.7 along c). The mean ε₁ first rises through zero at 0.32 eV, but with an ε₂ of 78 that is too damped to count as a plasmon. The lowest zero that is sharp, or has little loss, is the plasmon at 9.24 eV.", "The mean ε₂ of the transitions between bands is already over 1 at 0.3 eV, the lowest energy that is looked at, so no onset is given. A clear window, in which it stays under 1 just above the plasmon, is looked for only where the plasmon lies under 5 eV.", "At 633 nm, by axis, ε is 3.1 + 29i across c and −2.7 + 28i along c. Depending on the polarisation, it reflects 58% across c and 61% along c, a contrast of 3 points.", "The absorption of a small sphere of it in water has no strong, clear peak between 0.5 and 5 eV, but rises to 49 μm² per μm³ by 5 eV. The sphere's plasmon needs ε₁ near −3.5 and a small ε₂.", "From 1.82 eV to 2.18 eV, ε₁ is negative for one polarisation and positive for another, and that is the widest of several such stretches. But to count as hyperbolic it has to be larger in size than ε₂ in both, and no such range is 0.05 eV wide. Within that stretch it comes nearest at 1.92 eV, where ε is 3.1 + 29i across c and −2.9 + 29i along c.", "The remaining notes are on the crystal's structure and ground state.", "Another structure of this formula, one from the Materials Project in space group R-3m, lies 18 meV per atom below the crystal."]}, "run_times": {"this_property": ["r²SCAN single point with independent-particle optics (12 atoms, 600 k-points, 213 bands, k·p interpolation between the k-points, spin-polarised): 2.2 min on 16 vCPUs (AMD EPYC)."]}}